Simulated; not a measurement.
{"formula": "Pb2LuAl3O8", "space_group": "Pn-3m", "property": "phonon spectrum", "method": {"name": "harmonic phonons by finite displacements in r²SCAN", "program": "Our DFT code for the forces and phonopy 4.13 for the interpolation, with our own scripts for the force constants and sums", "known_error": "In our tests of r²SCAN, 11 of 136 crystals with a measured structure had an imaginary mode, and in 7 crystals whose lowest mode was at 20i to 73i cm⁻¹, VASP's lay within 9 cm⁻¹ of it."}, "notes": ["The force constants are from frozen waves at 4 distinct wavevectors, on a superlattice that is at least 18 Å across.", "The LO–TO splitting is from Born charges and ε∞ found by perturbation theory in our DFT code with r²SCAN.", "The zone's boundary is listed only where a wave doubles the cell.", "The dispersion's lines are in the reciprocal axes of the conventional cell, and run from Γ up to the wave that doubles the primitive cell. A point with * is interpolated, which is least sure for the lowest branches, and can make a real mode imaginary. At ζ = 0 the longitudinal modes have their shift for that direction. Only the lowest and the highest modes are listed, and … stands for the rest.", "A negative frequency is an imaginary one.", "The vibrations are calculated without spin–orbit coupling, which can shift them with such heavy atoms.", "The remaining notes are on the crystal's structure and ground state.", "The gap in r²SCAN is typically 20 to 30% too narrow, by our tests.", "With spin–orbit coupling a gap in r²SCAN is usually too narrow, so it needn't be nearer the real one than the gap without."], "caution": "Some of these results are doubtful; see the notes after them.", "structure": {"origin_choice": 2, "cell": {"a": 9.404}, "sites": [["Pb", "8e", 0.3845, 0.3845, 0.3845], ["Lu", "4b", 0, 0, 0], ["Al", "12f", 0.5, 0.25, 0.75], ["O", "8e", 0.1363, 0.1363, 0.1363], ["O", "24k", 0.0901, 0.0901, 0.7654]], "relaxed_in": "r²SCAN", "starting_structure": "a measured one from the Crystallography Open Database"}, "values": {"has_imaginary_modes": true, "most_imaginary_frequency_cm-1": -97, "most_imaginary_at": "Γ", "highest_frequency_cm-1": 1018, "optical_frequencies_at_gamma_cm-1": [-97, -47, -47, -47, 37, 37, 37, 40, 40, 40, 40, 40, 40, 54, 54, 54, 61, 61, 62, 62, 62, 64, 64, 64, 80, 80, 82, 82, 82, 87, 87, 87, 89, 89, 89, 107, 107, 109, 109, 109, 115, 147, 153, 153, 153, 158, 158, 158, 165, 176, 176, 176, 180, 180, 180, 189, 189, 192, 203, 203, 203, 234, 234, 234, 252, 252, 267, 267, 267, 267, 267, 267, 268, 268, 268, 270, 270, 270, 297, 297, 313, 315, 315, 318, 318, 329, 329, 329, 330, 330, 330, 345, 345, 345, 370, 370, 370, 382, 382, 382, 383, 383, 383, 383, 383, 383, 395, 395, 395, 396, 396, 397, 397, 420, 423, 466, 473, 473, 473, 486, 486, 513, 513, 513, 530, 554, 554, 554, 557, 583, 583, 583, 599, 599, 599, 678, 678, 678, 683, 683, 683, 869, 895, 895, 895, 920, 920, 920, 942, 942, 942, 945, 945, 957, 969, 969, 981, 981, 981, 1008, 1008, 1008, 1014, 1014, 1014], "frequencies_at_zone_boundary_cm-1": {"R": [-56, -56, 37, 37, 37, 41, 41, 41, 50, 50, 50, 57, 57, 57, 57, 57, 64, 65, 65, 65, 72, 73, 73, 73, 78, 78, 78, 80, 80, 80, 80, 105, 105, 107, 107, 107, 115, 115, 115, 116, 116, 116, 116, 116, 119, 119, 119, 124, 143, 146, 146, 149, 149, 149, 153, 153, 153, 187, 187, 187, 187, 203, 203, 203, 221, 221, 221, 258, 258, 258, 263, 268, 268, 268, 288, 288, 292, 292, 292, 295, 303, 303, 309, 309, 309, 313, 313, 313, 327, 327, 327, 330, 330, 330, 338, 345, 345, 345, 352, 360, 360, 360, 375, 375, 375, 377, 377, 401, 401, 409, 409, 409, 414, 414, 414, 441, 441, 441, 456, 456, 456, 480, 504, 504, 504, 512, 518, 518, 518, 571, 571, 571, 584, 584, 584, 629, 629, 629, 630, 630, 652, 680, 680, 757, 882, 882, 882, 908, 910, 910, 910, 937, 937, 964, 964, 964, 971, 971, 971, 985, 985, 997, 997, 997, 1006, 1008, 1008, 1008], "X": [-53, -53, -33, -33, -10, -10, 39, 39, 40, 40, 45, 45, 48, 48, 59, 59, 61, 61, 66, 66, 69, 69, 71, 71, 79, 79, 81, 81, 90, 90, 90, 90, 97, 97, 99, 99, 103, 103, 103, 103, 111, 111, 114, 114, 118, 118, 131, 131, 132, 132, 151, 151, 166, 166, 170, 170, 175, 175, 181, 181, 199, 199, 232, 232, 236, 236, 237, 237, 247, 247, 263, 263, 267, 267, 269, 269, 273, 273, 286, 286, 301, 301, 306, 306, 311, 311, 316, 316, 325, 325, 326, 326, 343, 343, 356, 356, 358, 358, 361, 361, 372, 372, 380, 380, 392, 392, 393, 393, 400, 400, 408, 408, 411, 411, 418, 418, 420, 420, 432, 432, 463, 463, 512, 512, 517, 517, 519, 519, 548, 548, 571, 571, 584, 584, 587, 587, 619, 619, 645, 645, 682, 682, 703, 703, 880, 880, 895, 895, 925, 925, 937, 937, 943, 943, 946, 946, 962, 962, 986, 986, 997, 997, 997, 997, 1001, 1001, 1018, 1018], "M": [-47, -47, -42, -42, -20, -20, 28, 28, 37, 37, 42, 42, 42, 42, 52, 52, 56, 56, 59, 59, 68, 68, 69, 69, 78, 78, 82, 82, 82, 82, 84, 84, 84, 84, 85, 85, 89, 89, 99, 99, 109, 109, 110, 110, 130, 130, 154, 154, 164, 164, 165, 165, 166, 166, 173, 173, 177, 177, 194, 194, 210, 210, 217, 217, 227, 227, 230, 230, 250, 250, 269, 269, 270, 270, 272, 272, 273, 273, 292, 292, 294, 294, 300, 300, 306, 306, 309, 309, 319, 319, 328, 328, 332, 332, 351, 351, 355, 355, 358, 358, 370, 370, 385, 385, 385, 385, 401, 401, 403, 403, 404, 404, 414, 414, 425, 425, 431, 431, 467, 467, 468, 468, 475, 475, 508, 508, 523, 523, 546, 546, 567, 567, 594, 594, 601, 601, 622, 622, 638, 638, 661, 661, 721, 721, 882, 882, 890, 890, 920, 920, 928, 928, 950, 950, 951, 951, 970, 970, 978, 978, 992, 992, 1002, 1002, 1004, 1004, 1014, 1014]}, "dispersion_cm-1": {"(ζ, 0, 0)": {"ζ = 0": [-97, -47, -47, -47, 0, 0, 0, 37, 37, 37, 40, 40, 40, 40, 40, 40, 54, 54, 54, 61, 61, 62, 62, 64, 64, 64, 80, 80, 81, 81, 81, 87, 87, 87, 88, 89, 89, "…", 967, 969, 969, 981, 981, 981, 1008, 1008, 1008, 1014, 1014, 1014], "ζ = 1/4*": [-84, -45, -42, -42, 21, 21, 31, 31, 37, 41, 42, 42, 46, 50, 55, 55, 58, 58, 60, 62, 64, 64, "…", 988, 1002, 1002, 1005, 1010, 1017, 1017], "ζ = 1/2": [-53, -53, -33, -33, -10, -10, 39, 39, 40, 40, 45, 45, 48, 48, 59, 59, 61, 61, 66, 66, 69, 69, 71, 71, 79, 79, 81, 81, 90, 90, 90, 90, "…", 986, 986, 997, 997, 997, 997, 1001, 1001, 1018, 1018]}, "(ζ, ζ, 0)": {"ζ = 0": [-97, -47, -47, -47, 0, 0, 0, 37, 37, 37, 40, 40, 40, 40, 40, 40, 54, 54, 54, 61, 61, 62, 62, 64, 64, 64, 80, 80, 81, 81, 81, 87, 87, 87, 88, 89, 89, "…", 967, 969, 969, 981, 981, 981, 1008, 1008, 1008, 1014, 1014, 1014], "ζ = 1/4*": [-76, -45, -39, -37, 26, 27, 30, 32, 33, 36, 39, 46, 49, 49, 51, "…", 1002, 1007, 1009, 1016, 1016], "ζ = 1/2": [-47, -47, -42, -42, -20, -20, 28, 28, 37, 37, 42, 42, 42, 42, 52, 52, 56, 56, 59, 59, 68, 68, 69, 69, 78, 78, 82, 82, 82, 82, "…", 978, 978, 992, 992, 1002, 1002, 1004, 1004, 1014, 1014]}, "(ζ, ζ, ζ)": {"ζ = 0": [-97, -47, -47, -47, 0, 0, 0, 37, 37, 37, 40, 40, 40, 40, 40, 40, 54, 54, 54, 61, 61, 62, 62, 64, 64, 64, 80, 80, 81, 81, 81, 87, 87, 87, 88, 89, 89, "…", 967, 969, 969, 981, 981, 981, 1008, 1008, 1008, 1014, 1014, 1014], "ζ = 1/4*": [-60, -39, -39, -29, 33, 33, 34, 34, 37, 38, 48, 48, 50, 51, 51, 55, 56, 56, 61, 61, 68, 68, 71, 71, "…", 993, 994, 994, 1008, 1009, 1015, 1015], "ζ = 1/2": [-56, -56, 37, 37, 37, 41, 41, 41, 50, 50, 50, 57, 57, 57, 57, 57, 64, 65, 65, 65, 72, 73, 73, 73, 78, 78, 78, 80, 80, 80, 80, 105, 105, 107, 107, 107, "…", 971, 971, 971, 985, 985, 997, 997, 997, 1006, 1008, 1008, 1008]}}, "density_of_states": {"bin_width_cm-1": 100, "percent_of_modes": [20, 14, 13, 15, 9, 7, 4, 1, 2, 9, 3], "percent_imaginary": 2.3}, "mean_frequency_cm-1": null, "zero_point_energy_meV_per_atom": null, "vibrational_entropy_J_per_K_mol_atoms": null, "isochoric_heat_capacity_J_per_K_mol_atoms": null}, "ground_state": {"method": "r²SCAN", "program": "our DFT code", "energy_above_hull_meV_per_atom": 54, "magnetic_order": "none"}, "notes_on_the_results": {"notes": ["There are imaginary modes at 4 of the 4 wavevectors that were calculated. The lowest calculated mode is 97i cm⁻¹ at Γ. It has 97% of its kinetic energy on O. O moves furthest. So the crystal would distort at 0 K, unless zero-point motion prevents it. Heat can make such a structure stable, which harmonic phonons can't show.", "The optical frequencies at Γ are without the shift of the longitudinal modes, which takes none above the highest.", "The sums over the modes don't count as values, since they need every mode to be real. With every imaginary mode, which is 2.3% of all, taken as a real one of the same size, the sums over the zone give a mean frequency of 370 cm⁻¹, a zero-point energy of 68.7 meV per atom, and at 298 K an entropy of 24.5 and a heat capacity of 18.7 J/(K·mol of atoms). The lowest gap in the spectrum runs from 757 to 869 cm⁻¹.", "The remaining notes are on the crystal's structure and ground state.", "The ground state's band edges weren't searched for again with spin–orbit coupling, so its gap with that may be too wide."]}, "run_times": {"this_property": ["Our DFT code, r²SCAN single point (56 atoms, 16 k-points): 30 s on 4 vCPUs (AMD EPYC).", "Our DFT code, r²SCAN single point, 43 runs: from 21 s (56 atoms, 16 k-points) to 81 s (112 atoms, 2×2×2 k-mesh) on 16 vCPUs (AMD EPYC), summing to 32 min.", "Our DFT code, r²SCAN DFPT permittivity and Born charges with their ground state (56 atoms, 3×3×3 k-mesh, further k-points of its own for the field's response): 35 s on 16 vCPUs (AMD EPYC).", "phonopy, phonon spectrum and thermal properties from given force constants (56 atoms): 8 s on 4 vCPUs (AMD EPYC).", "phonopy, phonon density of states from given force constants (56 atoms): 4 s on 4 vCPUs (AMD EPYC).", "phonopy, phonon dispersion from given force constants (56 atoms): 3 s on 4 vCPUs (AMD EPYC).", "Together these used 8.7 vCPU-hours."]}}